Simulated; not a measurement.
{"reaction": "RhCp(chd) + NH3 → Rh(NH2)(chd) + CpH", "what": "Exchange of Cp in (1,3-cyclohexadiene)(cyclopentadienyl)rhodium with NH3, in the gas", "ligands": {"Cp": "cyclopentadienyl", "chd": "1,3-cyclohexadiene", "NH2": "amido"}, "about": "Each species is calculated as one uncharged molecule in vacuum, in its lowest form found, whatever its form in a real solid, liquid or vapour. Molecules are chosen to fill series, and some have never been made.", "series": ["Exchange of Cp in MCp(chd) with NH3, in the gas", "Exchange of X in Rh(chd)X with NH3, in the gas"], "method": {"program": "The DFT code, in Gaussian basis sets, with all electrons and scalar relativity (X2C).", "structures": "Shapes, conformers and spins were searched with the learned potential OrbMol-v2. The lowest few of each spin were then relaxed in PBE0-D3(BJ), which also gave the harmonic vibrations. That used x2c-TZVPPall on C and H, and the energies' basis on other atoms.", "energies": "Single points on those structures, each with a search for lower electronic states, in x2c-TZVPPall (quadruple zeta from K on) with added diffuse functions, and with no counterpoise correction. Open shells are unrestricted, and so is a singlet where that lowers it. Each species has the spin that is lowest in ωB97M-V, which is the main method. ωB97M(2) is a double hybrid. Its second-order term can fail badly for a partly filled d shell, above all in the first row.", "CCSD(T)": "On restricted Hartree–Fock orbitals, in x2c-TZVPPall, plus MP2's change on going to x2c-QZVPPall with added diffuse functions. Hf to Hg instead have cc-pwCVTZ-PP and cc-pwCVQZ-PP, with core potentials. The valence is correlated, with any shells just under it, and the rest is frozen. It isn't extrapolated to a complete basis.", "thermal_terms": "An ideal gas at 1 bar, of rigid rotors with PBE0-D3(BJ)'s unscaled harmonic vibrations. The entropy of modes under about 100 cm⁻¹ is damped by Grimme's formula. Only one conformer counts, so entropies and free energies of floppy molecules are rough. All the methods share these terms, and the spin–orbit shift.", "charges_and_bond_orders": "Intrinsic charges and spin populations come from the DFT code's own form of intrinsic atomic orbitals, and bond orders are Wiberg–Mayer indices in similar orbitals.", "spin_orbit_coupling": "Its shift is that of self-consistent two-component PBE0, in a triple-zeta basis with spin–orbit core potentials on heavy atoms. A light degenerate radical has its first-order lowering instead, and a free F, Cl or Br atom has its hydride's shift plus that lowering (an atom's from the DFT code's built-in PBE atom)."}, "check_against_measurements": "This reaction counts as unchecked, as the check had too few cases like it. On 30 measured exchange enthalpies (nearly all the mean, per ligand, of replacing all of a centre's halides, methyls or hydrides with HF or water), ωB97M-V is off by a mean of 5 kJ/mol (11%), and passes the marks that were set beforehand.", "check_of_the_search": "Of 139 random reactions that were searched again, with 2.5 times the effort and other random starts, 0 of 263 species and 2 of 32 saddles came out over 4 kJ/mol lower. The largest fall in a barrier was 41 kJ/mol (13%). The reaction enthalpies moved by a mean of 0.1 kJ/mol (0.04%). That leaves out 1 whose repeat hadn't ended.", "products_less_reactants": {"enthalpy_at_298_K_kJ_per_mol": {"ωB97M-V": 205.4, "PBE0-D3(BJ)": 198.4, "r²SCAN-D4": 189.6, "ωB97M(2)": 222.9, "CCSD(T)": 206.2}, "agreement": "The 5 values agree on its sign. They span 33 kJ/mol, or 16% of ωB97M-V's.", "its_parts_kJ_per_mol": {"ωB97M-V electronic energy": 209.8, "spin–orbit shift": -0.1, "PBE0-D3(BJ) zero-point energy": -2.3, "heating to 298 K": -1.9}, "PBE0-D3(BJ)_entropy_at_298_K_J_per_mol_K": 37, "ωB97M-V_Gibbs_energy_at_1_bar_kJ_per_mol": {"298 K": 195, "500 K": 187, "700 K": 179}, "D3(BJ)_dispersion's_part_of_PBE0's_value_kJ_per_mol": 11.2}, "barrier": {"path": "One step, in the reactant's spin, in which one molecule of the co-reactant binds to the centre, and passes a hydrogen to the leaving ligand's donor atom. No other mechanism was searched, and one may be faster. Any complex of the two reactants isn't calculated here. Where a Lewis acid meets a base such as NH3 or H2O, the barrier from their complex can be higher by 100 kJ/mol or more.", "search": "It's the lowest found in 24 tries with the learned potential OrbMol-v2, refined in ωB97M-V. Only the potential's own saddle, which lies close by, was followed downhill to both sides.", "check_against_measurements": "This kind of step is unchecked, as the check had no such case. A check on 9 measured activation energies (of β-hydride elimination from alkyls of B, Al and Ga, and of the decay of SiH4, Si2H6 and GeH4) missed its marks, as only 5 gave a saddle in PBE0. With ωB97M-V added for such saddles, 9 of the same cases give one, and ωB97M-V is off by a mean of 10 kJ/mol (6.3%), and most on Si2H6, whose saddle lies under its products. Its changes between like molecules are 83% off, and too few are clear for a verdict.", "notes": ["PBE0-D3(BJ) gave no saddle here that could be followed down to both sides, so for this barrier the structures and vibrations of the saddle and the reactants are ωB97M-V's.", "In enthalpy the saddle lies below the separate products, so parting those takes more than this barrier."], "from_the_separate_reactants_to_the_saddle_without_tunnelling": {"enthalpy_at_298_K_kJ_per_mol": {"ωB97M-V": 169.4, "PBE0-D3(BJ)": 151.1, "r²SCAN-D4": 134.1, "ωB97M(2)": 176.1, "CCSD(T)": 169.2}, "agreement": "The 5 values agree on its sign. They span 42 kJ/mol, or 25% of ωB97M-V's.", "its_parts_kJ_per_mol": {"ωB97M-V electronic energy": 179.8, "spin–orbit shift": -0.1, "ωB97M-V zero-point energy": -6.5, "heating to 298 K": -3.8}, "ωB97M-V_entropy_at_298_K_J_per_mol_K": -152, "ωB97M-V_Gibbs_energy_at_1_bar_kJ_per_mol": {"298 K": 215, "500 K": 246, "700 K": 278}, "D3(BJ)_dispersion's_part_of_PBE0's_value_kJ_per_mol": -13.0}, "saddle_in_ωB97M-V_with_PBE0's_charges_and_orders": {"imaginary_wavenumber_cm⁻¹": 1067, "breaking": [{"bond": "N–H", "length_Å": 1.471, "order": 0.33}, {"bond": "Rh–C", "length_Å": 3.135, "order": 0.02}], "forming": [{"bond": "C–H", "length_Å": 1.269, "order": 0.53}, {"bond": "Rh–N", "length_Å": 2.062, "order": 0.51}], "moving_hydrogen's_intrinsic_charge_e": 0.25, "centre's_intrinsic_charge_e": 0.6, "atoms_Å": "Rh 0.000 0.000 0.000; C 1.285 -1.262 2.565; C 2.155 -0.110 2.741; C 1.472 1.031 2.458; C 0.088 0.693 2.202; C -0.038 -0.692 2.295; H 1.389 -2.156 3.170; H 3.214 -0.172 2.945; H 1.882 2.029 2.420; H -0.724 1.404 2.209; H -0.971 -1.235 2.354; C -2.652 0.155 -1.217; C -1.756 -0.364 -2.352; C -0.311 0.030 -2.137; C 0.042 1.296 -1.648; C -0.814 1.836 -0.629; C -1.870 0.998 -0.237; H -3.486 0.742 -1.613; H -3.096 -0.680 -0.673; H -1.818 -1.450 -2.420; H -2.090 0.025 -3.318; H 0.414 -0.476 -2.763; H 0.981 1.774 -1.888; H -0.545 2.737 -0.097; H -2.407 1.272 0.665; N 1.289 -1.608 -0.053; H 1.613 -1.583 1.381; H 0.761 -2.477 -0.055; H 1.897 -1.654 -0.864"}}, "rates": {"method": "Transition-state theory for this one path, with no tunnelling or recrossing, for a free precursor molecule in 100 Pa of the co-reactant. It's capped where the step or its reverse would outrun the collisions of hard spheres 5 Å across. Where the two bind by over about 90 kJ/mol, most of the precursor can be held as their complex, and reacts more slowly than this. It's the forward rate alone, in the high-pressure limit, so a small molecule at a reactor's pressure can be far slower, and a surface far faster. The rates aren't checked against measurements, and an error of 10 kJ/mol changes one 8-fold at 300 °C. The methods share their entropies, whose error can be tenfold too, and isn't in the spread.", "200 °C": {"log10_of_the_rate_per_s": {"ωB97M-V": -16.7, "PBE0-D3(BJ)": -14.7, "r²SCAN-D4": -12.8, "ωB97M(2)": -17.5, "CCSD(T)": -16.7}, "spread_across_methods_in_powers_of_ten": 4.6, "in_ωB97M-V": {"set_by": "the saddle", "ΔH_kJ_per_mol": 170, "log10_of_the_prefactor_of_exp(−ΔH/RT)_per_s": 2.0}}, "300 °C": {"log10_of_the_rate_per_s": {"ωB97M-V": -13.4, "PBE0-D3(BJ)": -11.7, "r²SCAN-D4": -10.2, "ωB97M(2)": -14.0, "CCSD(T)": -13.4}, "spread_across_methods_in_powers_of_ten": 3.8, "in_ωB97M-V": {"set_by": "the saddle", "ΔH_kJ_per_mol": 171, "log10_of_the_prefactor_of_exp(−ΔH/RT)_per_s": 2.2}}, "400 °C": {"log10_of_the_rate_per_s": {"ωB97M-V": -11.1, "PBE0-D3(BJ)": -9.6, "r²SCAN-D4": -8.3, "ωB97M(2)": -11.6, "CCSD(T)": -11.1}, "spread_across_methods_in_powers_of_ten": 3.3, "in_ωB97M-V": {"set_by": "the saddle", "ΔH_kJ_per_mol": 172, "log10_of_the_prefactor_of_exp(−ΔH/RT)_per_s": 2.3}}}, "species": [{"species": "RhCp(chd)", "name": "(1,3-cyclohexadiene)(cyclopentadienyl)rhodium", "formula": "C11H13Rh", "spin": "singlet", "spins_tried": ["singlet", "triplet"], "starts_relaxed": {"by the learned potential": 54, "by DFT, until clearly higher": 4}, "in_PBE0-D3(BJ)": {"bonds_to_the_centre": [{"ligand": "Cp", "count": 1, "binds": "by 5 of its 5 possible donor atoms", "distances_Å": {"Rh–C": [2.205, 2.206, 2.224, 2.23, 2.275]}, "sum_of_those_bonds'_orders": 1.14, "ligand's_intrinsic_charge_e": -0.39}, {"ligand": "chd", "count": 1, "binds": "by 4 of its 4 possible donor atoms", "distances_Å": {"Rh–C": [2.087, 2.087, 2.122, 2.123]}, "sum_of_those_bonds'_orders": 1.85, "ligand's_intrinsic_charge_e": -0.3}], "angles_degrees": {"Cp–Rh–chd": [176]}, "centre's_charge_e": {"intrinsic": 0.69, "Bader": 0.47}, "dipole_moment_D": 0.32, "highest_filled_level_eV": -5.61, "orbital_gap_eV": 5.35, "zero_point_energy_kJ_per_mol": 550.3, "entropy_at_298_K_J_per_mol_K": 422, "strongest_harmonic_infrared_bands_[cm⁻¹,km/mol]": [[804, 48], [821, 28], [3024, 120], [3092, 31], [3150, 37]], "atoms_Å": "Rh 0.000 0.000 0.000; C 0.489 -1.658 1.371; C 1.690 -0.921 1.125; C 1.522 0.384 1.647; C 0.206 0.480 2.162; C -0.426 -0.795 2.012; H 0.316 -2.691 1.114; H 2.582 -1.309 0.658; H 2.252 1.178 1.621; H -0.234 1.350 2.624; H -1.423 -1.050 2.334; C -2.542 -0.173 -1.603; C -1.579 -1.137 -2.296; C -0.151 -0.774 -1.971; C 0.282 0.584 -1.984; C -0.615 1.480 -1.337; C -1.774 0.848 -0.800; H -3.184 0.336 -2.332; H -3.212 -0.717 -0.934; H -1.765 -2.163 -1.973; H -1.725 -1.127 -3.383; H 0.591 -1.515 -2.256; H 1.257 0.903 -2.329; H -0.358 2.517 -1.163; H -2.372 1.446 -0.119"}}, {"species": "NH3", "name": "ammonia", "formula": "H3N", "smiles": "N", "spin": "singlet"}, {"species": "Rh(NH2)(chd)", "name": "amido(1,3-cyclohexadiene)rhodium", "formula": "C6H10NRh", "spin": "singlet", "spins_tried": ["singlet", "triplet"], "starts_relaxed": {"by the learned potential": 54, "by DFT, until clearly higher": 2}, "in_PBE0-D3(BJ)": {"bonds_to_the_centre": [{"ligand": "NH2", "count": 1, "distances_Å": {"Rh–N": 1.904}, "bond_order": 0.82, "relaxed_force_constant_N_per_m": 325, "ligand's_intrinsic_charge_e": -0.39}, {"ligand": "chd", "count": 1, "binds": "by 4 of its 4 possible donor atoms", "distances_Å": {"Rh–C": [2.062, 2.075, 2.093, 2.106]}, "sum_of_those_bonds'_orders": 2.09, "ligand's_intrinsic_charge_e": -0.15}], "angles_degrees": {"N–Rh–chd": [159]}, "centre's_charge_e": {"intrinsic": 0.54, "Bader": 0.53}, "dipole_moment_D": 0.9, "highest_filled_level_eV": -5.89, "orbital_gap_eV": 4.78, "zero_point_energy_kJ_per_mol": 394.9, "entropy_at_298_K_J_per_mol_K": 377, "strongest_harmonic_infrared_bands_[cm⁻¹,km/mol]": [[404, 53], [578, 22], [610, 72], [673, 36], [3032, 71]], "atoms_Å": "Rh 0.000 0.000 0.000; N -1.752 -0.716 0.210; H -2.108 -0.878 1.144; H -2.470 -0.947 -0.461; C 0.528 1.003 -2.657; C 1.202 -0.374 -2.592; C 1.549 -0.736 -1.169; C 2.073 0.242 -0.279; C 1.427 1.496 -0.327; C 0.362 1.582 -1.273; H 1.111 1.701 -3.269; H -0.453 0.925 -3.129; H 0.539 -1.141 -2.996; H 2.112 -0.399 -3.204; H 1.862 -1.763 -1.006; H 2.764 -0.001 0.518; H 1.613 2.254 0.423; H -0.292 2.445 -1.195"}}, {"species": "CpH", "name": "cyclopentadiene", "formula": "C5H6", "smiles": "C1=CCC=C1", "spin": "singlet"}], "run_times": ["search over shapes, conformers and spins, with the learned potential OrbMol-v2, 4 runs (4 to 25 atoms): 11 to 203 s each on 4 vCPUs (AMD EPYC, Intel Xeon).", "PBE0-D3(BJ) relaxations and vibrations, in the DFT code (25 atoms): 451 s on 16 vCPUs (AMD EPYC).", "single points in four functionals, with PBE0's charges and bond orders, in the DFT code, 3 runs (25 to 29 atoms): 148 to 447 s each on 16 vCPUs (AMD EPYC).", "PBE0-D3(BJ) relaxations and vibrations, in the DFT code, 2 runs (4 to 11 atoms): 7 to 23 s each on 4 vCPUs (AMD EPYC).", "single points in four functionals, with PBE0's charges and bond orders, in the DFT code, 3 runs (4 to 11 atoms): 7 to 40 s each on 4 vCPUs (AMD EPYC).", "PBE0-D3(BJ) relaxations and vibrations, in the DFT code (18 atoms): 288 s on 8 vCPUs (AMD EPYC).", "single points in four functionals, with PBE0's charges and bond orders, in the DFT code (18 atoms): 317 s on 8 vCPUs (AMD EPYC).", "PBE0 single points without and with spin–orbit coupling, in the DFT code, 4 runs (18 to 29 atoms): 16 to 52 s each on 8 vCPUs (AMD EPYC).", "CCSD(T) in a triple-zeta basis, and MP2 in a quadruple-zeta one, in the DFT code, 2 runs (25 to 29 atoms): 45 to 80 s each on one H200.", "PBE0 single points without and with spin–orbit coupling, in the DFT code, 3 runs (4 to 11 atoms): 3 to 6 s each on 4 vCPUs (AMD EPYC).", "CCSD(T) in a triple-zeta basis, and MP2 in a quadruple-zeta one, in the DFT code, 2 runs (4 atoms): 3 to 4 s each on 4 vCPUs (AMD EPYC).", "CCSD(T) in a triple-zeta basis, and MP2 in a quadruple-zeta one, in the DFT code (18 atoms): 437 s on 16 vCPUs (AMD EPYC).", "CCSD(T) in a triple-zeta basis, and MP2 in a quadruple-zeta one, in the DFT code (11 atoms): 24 s on 8 vCPUs (AMD EPYC).", "search for the saddle point, with the learned potential OrbMol-v2 (29 atoms): 606 s on 4 vCPUs (AMD EPYC).", "PBE0-D3(BJ) saddle search and vibrations, in the DFT code (29 atoms): 836 s on 16 vCPUs (AMD EPYC).", "ωB97M-V saddle search, relaxations and vibrations, in the DFT code (29 atoms): 421 s on 32 vCPUs (AMD EPYC).", "CCSD(T) in a triple-zeta basis, and MP2 in a quadruple-zeta one, in the DFT code (25 atoms): 50 s on one H100."]}